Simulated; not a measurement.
{"formula": "LiCeSn2Br8", "space_group": "P2/m", "property": "magnetic ground state among collinear orders", "method": {"name": "r²SCAN+U (U = 1 eV on Ce)", "program": "dft", "known_error": "On oxides and halides of Ce and uranium we have tested it on only two measured magnets, which are too few to give its error."}, "notes": ["The moments are spins alone, and a site's is that within a sphere whose radius is about 0.4 of its atom's shortest bond.", "The values with spin–orbit coupling rest on a further run, with no atom moved and the spins started along c. All the others leave it out. A small change in Ce's spin doesn't show that the coupling matters little.", "The electrons with a U may settle in several states, and this is the lowest that a search found in this cell. The moment on Ce is the spin alone, without the orbital moment, which opposes the spin and is usually larger.", "In our tests on UO₂, CeO₂ and CeF₃, the gap in r²SCAN+U was about 1 to 3 eV too narrow (against the measured gaps in Chen and Kaltsoyannis, J. Phys. Chem. C 126, 11426, 2022; Lukens et al., Chemical Science, 2023; and Itoh et al., Journal of Luminescence, 2009)."], "caution": "Some of these results are doubtful; see the notes after them.", "structure": {"cell": {"a": 6.733, "b": 8.53, "c": 7.152, "beta": 92.26}, "sites": [["Li", "1a", 0, 0, 0], ["Ce", "1b", 0, 0.5, 0], ["Sn", "2l", 0.5, 0.2374, 0.5], ["Br", "2m", 0.2624, 0, 0.6574], ["Br", "2n", 0.2381, 0.5, 0.6699], ["Br", "4o", 0.234, 0.2346, 0.1519]], "relaxed_in": "r²SCAN+U (U = 1 eV on Ce)", "starting_structure": "a calculated one from the Alexandria database"}, "values": {"magnetic_order": "ferromagnetic", "kind_of_order_is_decided_in_this_method": false, "net_moment_μB_per_formula_unit": 1.0, "magnetisation_T": 0.028, "site_moments_μB": {"Ce": 1.01}, "with_spin_orbit": {"sizes_of_spin_moments_μB": {"Ce": 1.0}, "net_spin_moment_μB_per_formula_unit": 0.99}, "without_it_on_the_same_k_points": {"sizes_of_spin_moments_μB": {"Ce": 1.01}, "net_spin_moment_μB_per_formula_unit": 1.0}}, "ground_state": {"method": "r²SCAN+U", "program": "dft", "energy_above_hull_meV_per_atom": 46}, "notes_on_the_results": {"notes": ["The lowest orders that were compared lie within 1 meV per magnetic atom of each other, so in this method the crystal would order only below about 10 K, if at all, unless other pairs of spins couple more strongly.", "The magnetic order is undecided, since the lowest states are too close to rank with confidence. One of them has opposed spins and no net moment, and the values are for another.", "This is the lowest state found from nine collinear starts. With the full k-points, and relaxed only where that promised a gain, the best other state, in which the share of Ce–Ce pairs that are opposed is all at 6.73 Å, all at 7.15 Å and none at 8.53 Å, lies within 0.1 meV per Ce of it."]}}